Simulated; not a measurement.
{"formula": "Y5MgAg4", "space_group": "P4/mmm", "property": "electron–phonon coupling and superconductivity", "method": {"name": "Harmonic phonons and their coupling to the electrons by linear response in r²SCAN, without spin–orbit coupling, and then the isotropic Eliashberg equations, with an assumed μ* of 0.13, the conventional value (arXiv:cond-mat/9604124), which we take at the phonons' root mean square energy", "program": "dft", "known_error": "In our tests on 39 superconductors it gave 0.3 to 5.5 times the measured transition temperature, and typically 1.3 times, on 20 its λ was typically 1.5 times the value inferred from experiment, and a few metals that hardly superconduct, or don't, got transitions of up to 12 K."}, "notes": ["The mesh of phonons stands for a supercell 15 Å wide. The electrons' smearing of 0.4 eV, with which the phonons were calculated, can hide a weak charge-density wave. For the sums over the Fermi surface, the phonons and their coupling were interpolated onto a much denser mesh.", "A transition temperature of zero means that none was found down to 0.1 K.", "Our own script gets the gap at 0 K, which is Δ and not 2Δ, from the isotropic transition by Mitrović's fit, the coherence length from that gap, and the penetration depth from λ and the plasma energy, as means over directions for a crystal without defects."], "caution": "Some of these results are doubtful; see the notes after them.", "structure": {"cell": {"a": 3.642, "c": 18.529}, "sites": [["Y", "1a", 0, 0, 0], ["Y", "2g", 0, 0, 0.1953], ["Y", "2g", 0, 0, 0.3892], ["Mg", "1d", 0.5, 0.5, 0.5], ["Ag", "2h", 0.5, 0.5, 0.0971], ["Ag", "2h", 0.5, 0.5, 0.2951]], "relaxed_in": "r²SCAN", "starting_structure": "a calculated one from the Alexandria database"}, "values": {"electron_phonon_coupling_lambda": 0.39, "lambda_by_the_element_that_moves": {"Y": 0.17, "Mg": 0.03, "Ag": 0.18}, "three_lowest_branches_share_of_lambda_percent": 23, "most_strongly_coupled_share_of_the_zone_that_gives_half_of_lambda_percent": 44, "superconducting_temperature_K": 0.14, "superconducting_temperature_at_other_mu_star_K": {"0.10": 0.35, "0.16": 0}, "superconducting_temperature_anisotropic_K": 0.16, "superconducting_temperature_by_mcmillans_formula_K": 0.17, "superconducting_temperature_by_allen_and_dynes_formula_K": 0.17, "superconducting_gap_meV": 0.021, "london_penetration_depth_nm": 56, "coherence_length_nm": 3500, "sommerfeld_coefficient_with_phonon_enhancement_mJ_per_K2_per_mol_of_formula_units": 23, "states_of_both_spins_at_fermi_level_per_eV_per_atom": 0.7, "plasma_energy_eV": 4.2, "root_mean_square_fermi_speed_1e6_m_per_s": 0.48, "coupling_weighted_logarithmic_mean_phonon_energy_meV": 9.7, "coupling_weighted_root_mean_square_phonon_energy_meV": 13, "lambda_times_mean_square_phonon_energy_meV2": 67, "phonon_energy_below_which_half_of_lambda_lies_meV": 9.2, "highest_phonon_energy_meV": 29}, "ground_state": {"method": "r²SCAN", "program": "dft", "energy_above_hull_meV_per_atom": 6, "magnetic_order": "none"}, "notes_on_the_results": {"notes": ["The anisotropic transition temperature is from equations that let the gap vary over the Fermi surface, and follow the density of states away from the Fermi level. At a quarter of that temperature, the middle 90% of the states at the Fermi level have gaps of 0.015 to 0.028 meV, a spread of 58% of their mean. With a transition under 1 K, that spread is unsure, and isn't among the values.", "With an eighth of the points on the mesh for the Fermi surface, λ comes out within 1%, and the transition within 0.1 K. The full mesh's density of states is within 3% of the converged one. The phonons' own mesh wasn't refined. At q = (0, 0, 0.5), q = (0.5, 0, 0.5) and q = (0.5, 0.5, 0.5) in the reciprocal axes of the cell that is given, where a distortion would double the primitive cell, the phonons are merely interpolated, so an instability there could be missed."]}, "run_times": {"this_property": ["r²SCAN single point, 2 runs (10 atoms): 9 s (50 k-points) and 24 s (392 k-points) on 4 vCPUs (Intel Xeon).", "r²SCAN relaxation (10 atoms, 144 k-points, 2 steps): 41 s on 4 vCPUs (Intel Xeon).", "r²SCAN DFPT electron–phonon coupling with its ground state, Boltzmann resistivity and Eliashberg equations (10 atoms, 128 k-points, 16-point q-mesh, 3,456-point fine k- and q-mesh): 25 min on 60 vCPUs (Intel Xeon).", "Together these used 25 vCPU-hours."]}}